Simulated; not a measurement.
{"formula": "C4H10Cl2GaN", "space_group": "P2_1/c", "property": "Bader charges", "method": {"name": "r²SCAN+rVV10, with Bader's analysis of the density", "program": "our DFT code", "known_error": "In our tests on over 100 crystals, our DFT code's and VASP's mean charges of an element differed by 0.01 e in the median, and by about 0.3 e at most, in perchlorates, where our DFT code's match a calculation with all the electrons."}, "notes": ["Sites are numbered by element in the order of the structure's list, and are given only where an element's atoms differ by 0.05 e or more.", "A Bader charge is not an oxidation state: in a salt it's usually smaller, and in an alloy it also counts how the atoms share the space.", "Our own script averages the atoms' charges, and gives any maximum of the density on a bond between two like atoms of a non-metal or metalloid to those atoms.", "The remaining notes are on the crystal's structure and ground state.", "In a crystal of molecules, the gap in r²SCAN+rVV10 was typically 35 to 45% narrower than by G₀W₀ in our tests."], "values": {"mean_charges_e": {"N": -1.29, "H": 0.06, "Ga": 1.66, "C": 0.07, "Cl": -0.61}, "charges_of_unlike_sites_e": {"H1": 0.03, "H2": 0.02, "H3": 0.02, "H4": 0.01, "H5": 0.41, "H6": 0.02, "H7": 0.03, "H8": 0.02, "H9": 0.02, "H10": 0.02, "C1": -0.04, "C2": 0.35, "C3": -0.03, "C4": -0.03}, "mean_basin_volumes_Å3": {"N": 12.0, "H": 6.5, "Ga": 10.7, "C": 8.8, "Cl": 33.9}}, "structure": {"cell": {"a": 6.391, "b": 11.619, "c": 11.663, "beta": 116.07}, "sites": [["N", "4e", 0.1912, 0.0193, 0.1124], ["H", "4e", 0.0262, 0.5274, 0.2269], ["H", "4e", 0.0381, 0.6171, 0.7491], ["H", "4e", 0.1926, 0.5502, 0.8983], ["H", "4e", 0.2442, 0.1902, 0.2775], ["H", "4e", 0.32, 0.0553, 0.0941], ["H", "4e", 0.3764, 0.0495, 0.7389], ["H", "4e", 0.4101, 0.0822, 0.6001], ["H", "4e", 0.4362, 0.6629, 0.7602], ["H", "4e", 0.4557, 0.1244, 0.4159], ["H", "4e", 0.5231, 0.155, 0.288], ["Ga", "4e", 0.0865, 0.6124, 0.4932], ["C", "4e", 0.1128, 0.5355, 0.7954], ["C", "4e", 0.2962, 0.0079, 0.2558], ["C", "4e", 0.3845, 0.1265, 0.3121], ["C", "4e", 0.4984, 0.5766, 0.7961], ["Cl", "4e", 0.017, 0.2309, 0.4473], ["Cl", "4e", 0.345, 0.6501, 0.425]], "relaxed_in": "r²SCAN+rVV10", "starting_structure": "a measured one from the Crystallography Open Database"}, "ground_state": {"method": "r²SCAN+rVV10", "program": "our DFT code", "energy_above_hull_meV_per_atom": 52, "magnetic_order": "none"}, "run_times": {"this_property": ["Our DFT code, r²SCAN+rVV10 single point with Bader charges (72 atoms, 60 k-points): 75 s on 16 vCPUs (Intel Xeon)."]}}